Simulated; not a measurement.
{"formula": "C5NCl5", "space_group": "Pc", "property": "orbital make-up of the electronic states", "method": {"name": "r²SCAN+rVV10, with Löwdin's projections of the states", "program": "our DFT code", "known_error": "In our tests on 61 crystals, our DFT code and VASP agreed within 0.05 eV on a centre and 1 point on a share nine times in ten, but another choice of orbitals often changes a share by 10 to 60% of itself, and typically moves a centre by 0.1 eV, or by 0.3 for an early metal's d and 0.7 for a metal's p."}, "notes": ["Our DFT code projects the states on free atoms' orbitals, made orthogonal by Löwdin's method, and our own script averages over energy, so counts and shares are approximate.", "A shell's centre is the mean energy of the middle 80% of its filled states, over all its element's atoms, and its marks are the means around their 10% and 90% points. Its count includes its share of the bonds, so a formally empty shell has one too.", "What a shell has below the lowest energy that is counted, as in the 2s bands of N, O and F, is left out, so its count can be short.", "Energies are from the valence-band top, and states are counted down to −12 eV. A shell may have gaps between its marks, so its centre is a mean and needn't be a level. Weight in a distant band can pull a mark far out, and the centre too.", "The shares of the highest filled and the lowest empty state are means over any states that are degenerate with them. Those within 0.3 eV can differ, since a flatter band nearby can outweigh that state.", "The rest of the states lies in shells that aren't named, such as most elements' outer s, or in no orbital, as between the atoms.", "The remaining notes are on the crystal's structure and ground state.", "In a crystal of molecules, the gap in r²SCAN+rVV10 was typically 35 to 45% narrower than by G₀W₀ in our tests."], "values": {"filled_shells": {"C 2p": {"electrons_per_atom": 2.3, "centre_eV": -5.51, "lower_mark_eV": -9.8, "upper_mark_eV": -0.8}, "N 2p": {"electrons_per_atom": 3.5, "centre_eV": -3.88, "lower_mark_eV": -9.9, "upper_mark_eV": -1.0}, "Cl 3p": {"electrons_per_atom": 5.0, "centre_eV": -3.0, "lower_mark_eV": -6.4, "upper_mark_eV": -1.0}}, "shares_within_0.3_eV_of_the_valence_band_top_percent": {"Cl 3p": 50, "C 2p": 48, "N 2p": 1, "the rest": 1}, "shares_within_0.3_eV_of_the_conduction_band_bottom_percent": {"C 2p": 61, "N 2p": 23, "Cl 3p": 9, "the rest": 7}, "shares_of_the_highest_filled_state_percent": {"Cl 3p": 51, "C 2p": 48, "the rest": 1}, "shares_of_the_lowest_empty_state_percent": {"C 2p": 61, "N 2p": 21, "Cl 3p": 9, "the rest": 9}}, "structure": {"cell": {"a": 5.261, "b": 5.15, "c": 14.714, "beta": 99.2}, "sites": [["C", "2a", 0, 0.0516, 0], ["C", "2a", -0.0058, 0.2157, 0.9238], ["C", "2a", 0.1965, 0.0798, 0.0756], ["C", "2a", 0.1899, 0.4004, 0.9275], ["C", "2a", 0.3797, 0.2734, 0.0707], ["N", "2a", 0.3745, 0.4267, 0.9988], ["Cl", "2a", 0.2091, 0.1177, 0.6694], ["Cl", "2a", 0.1973, 0.3892, 0.3367], ["Cl", "2a", 0.6279, 0.3194, 0.1606], ["Cl", "2a", 0.7698, 0.1804, 0.5003], ["Cl", "2a", 0.7567, 0.1893, 0.831]], "relaxed_in": "r²SCAN+rVV10", "starting_structure": "a calculated one from the Materials Cloud three-dimensional crystals database, as copied in the data set Massive Atomic Diversity"}, "ground_state": {"method": "r²SCAN+rVV10", "program": "our DFT code", "energy_above_hull_meV_per_atom": 77, "magnetic_order": "none"}, "run_times": {"this_property": ["Our DFT code, r²SCAN+rVV10 single point with density of states (22 atoms, 75 k-points, 484-point k-mesh for the density of states): 95 s on 16 vCPUs (Intel Xeon)."]}}